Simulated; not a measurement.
{"formula": "MgCo3O(PO4)3", "space_group": "P-1", "property": "effective masses", "method": {"name": "r²SCAN+U without spin–orbit coupling or phonons, as the bare bands' conductivity masses, averaged over each edge's carriers at 300 K", "program": "The DFT code and BoltzTraP2 26.3.1"}, "notes": ["A carrier's mass is the harmonic mean over directions.", "The distance to the next band is the least at one k-point, among the states within 0.1 eV of the edge.", "The moments are held in their order, which a real crystal may have lost at 300 K. Another order, even of nearly the same energy, can halve or double a heavy mass.", "Values are capped at 50 mₑ. A heavier mass is only rough, and the interpolation's noise can make it far too light.", "These masses can depend strongly on the U, and with the same U two codes differed by a quarter in one of our tests. Real carriers in such a crystal may hop as small polarons, which are left out.", "The remaining notes are on the crystal's structure and ground state.", "In our tests on oxides, the gap in r²SCAN with a U missed measured ones by 0.5 eV on average, and was about as often too wide as too narrow.", "r²SCAN+U can choose the wrong magnetic order, or give one to a crystal that really has none.", "With a U, an order of the d orbitals can distort a crystal far more than it really does."], "caution": "Some of these results are doubtful; see the notes after them.", "structure": {"cell": {"a": 6.227, "b": 7.447, "c": 9.821, "alpha": 80.15, "beta": 85.13, "gamma": 89.53}, "sites": [["Mg", "2i", 0.239, 0.3685, 0.1743], ["Co", "1a", 0, 0, 0], ["Co", "1d", 0.5, 0, 0], ["Co", "2i", 0.2113, 0.7997, 0.5731], ["Co", "2i", 0.2572, 0.3483, 0.7926], ["P", "2i", 0.2427, 0.7293, 0.2413], ["P", "2i", 0.2573, 0.6794, 0.8861], ["P", "2i", 0.2634, 0.2137, 0.4998], ["O", "2i", 0.0534, 0.7961, 0.9084], ["O", "2i", 0.0541, 0.6235, 0.2012], ["O", "2i", 0.1121, 0.2738, 0.3823], ["O", "2i", 0.1671, 0.0347, 0.5901], ["O", "2i", 0.2178, 0.7636, 0.3877], ["O", "2i", 0.2391, 0.6307, 0.7402], ["O", "2i", 0.2431, 0.4877, 0.9729], ["O", "2i", 0.2613, 0.1186, 0.9076], ["O", "2i", 0.2658, 0.9128, 0.1384], ["O", "2i", 0.2709, 0.3521, 0.5972], ["O", "2i", 0.4302, 0.5998, 0.2148], ["O", "2i", 0.4713, 0.7747, 0.8933], ["O", "2i", 0.4796, 0.1816, 0.4273]], "relaxed_in": "r²SCAN+U (U = 2.3 eV on Co)", "starting_structure": "a calculated one from the Materials Project"}, "values": {"electron_mass_mₑ": "over 50", "electron_masses_by_direction_mₑ": {"at 3° from the normal to the bc plane": "over 50", "at 4° from [01−1]": "over 50", "at 13° from [011]": "over 50"}, "electron_density_of_states_mass_mₑ": 15, "effective_density_of_conduction_states_at_300_K_per_cm3": 1.4e+21, "distance_to_the_next_conduction_band_of_its_spin_eV": 0.21, "hole_mass_mₑ": 13, "hole_masses_by_direction_mₑ": {"at 2° from a": 5.1, "at 12° from [011]": 38, "at 6° from [01−1]": "over 50"}, "hole_density_of_states_mass_mₑ": 10, "effective_density_of_valence_states_at_300_K_per_cm3": 8.4e+20, "distance_to_the_next_valence_band_of_its_spin_eV": 0.01}, "ground_state": {"method": "r²SCAN+U", "program": "dft", "energy_above_hull_meV_per_atom": 78, "magnetic_order": "antiferromagnetic", "kind_of_order_is_decided_in_this_method": false}, "notes_on_the_results": {"notes": ["Electrons: 90 mₑ at 3° from the normal to the bc plane, 120 at 4° from [01−1] and 350 at 13° from [011], with a harmonic mean of 130. Their density-of-states mass, with all bands and valleys, is 14.8 mₑ. At the edge's own wavevector, the next band of its spin lies 0.24 eV higher. Among the states within 0.1 eV of the edge, that vertical distance falls to about 0.21 eV.", "Holes: 5.07 mₑ at 2° from a, 38.3 at 12° from [011] and 100 at 6° from [01−1], with a harmonic mean of 12.9. Their density-of-states mass, with all bands and valleys, is 10.4 mₑ. At the edge's own wavevector, the next band of its spin lies 0.05 eV lower. Among the states within 0.1 eV of the edge, that vertical distance falls to about 0.01 eV.", "The gap of these bands, 1.03 eV, is well under HSE06's, 2.34, but HSE06 can overstate the gaps of such compounds, so either may be the nearer.", "The magnetic cell is twice as large as the crystal's primitive cell. That folds the bands, so the next band can be the same one, brought from another wavevector.", "The remaining notes are on the crystal's structure and ground state.", "The crystal's relaxation began in space group P2_1/m with 40 atoms in the primitive cell, and didn't keep that symmetry."], "on_the_method": {"known_error": "We have no test on magnets or on bands as narrow as its electrons' and holes', whose masses depend strongly on the functional and the U, and whose real carriers often hop as small polarons."}}, "run_times": {"this_property": ["r²SCAN+U single point with band energies, 8 runs (80 atoms, 45 k-points, spin-polarised): from 69 s (bands at 1 k-point) to 31 min (bands at 160 k-points) on 16 vCPUs, summing to 2.1 h.", "BoltzTraP2, band interpolation and Boltzmann transport (80 atoms, 36 bands, 256 irreducible k-points): 6 s on 4 vCPUs (Intel Xeon).", "Together these used 34 vCPU-hours."]}}